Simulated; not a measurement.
{"series": "Ions by the loss of F from SiF2Clₙ, in the gas", "what_changes": "the number of Cl ligands, n", "about": "These values are gathered from the members' own records, and the series may have further members that aren't given here. A pair of members is compared in the methods that have both. The methods disagree on it if two put it in opposite orders, each by more than any stated margin, and it's otherwise too close to tell if one is within that margin. Signs are counted likewise. A percentage is null where the mean size is within the margin. Agreement between methods doesn't show that they're right.", "quantities": [{"quantity": "the threshold at 0 K of dissociative attachment, with the electron on what is lost, in eV", "methods_and_checks": ["A threshold is the least energy that an electron has to bring for the parts at rest, with no barrier or resonance calculated, and a negative one means that the step gives out energy. Single points in PySCF, in a triple-zeta basis with diffuse functions (quadruple zeta for CCSD(T)), on ωB97X-D3(BJ) structures, with a shared spin–orbit shift and, unless the value is vertical, zero-point energy. A member may never have been made. Each ion has the lowest form that any start reached. Other isomers weren't searched for, and may lie lower. Thresholds of attachment aren't checked against measurements."], "members": [{"member": "e⁻ + SiF2 → SiF + F⁻", "ωB97M-V": 3.33, "PBE0-D3(BJ)": 3.17, "r²SCAN-D4": 3.23, "B2GP-PLYP-D3(BJ)": 3.19, "CCSD(T)": 3.28}, {"member": "e⁻ + SiF2Cl → SiFCl + F⁻", "ωB97M-V": 1.06, "PBE0-D3(BJ)": 1.37, "r²SCAN-D4": 1.57, "B2GP-PLYP-D3(BJ)": 1.25, "CCSD(T)": 1.24}, {"member": "e⁻ + SiF2Cl2 → SiFCl2 + F⁻", "ωB97M-V": 3.44, "PBE0-D3(BJ)": 3.26, "r²SCAN-D4": 3.3, "B2GP-PLYP-D3(BJ)": 3.33, "CCSD(T)": 3.49}], "agreement": {"margin": 0.05, "all methods": {"on_each_member's_sign": {"agree": 3, "disagree": 0}, "on_each_pair's_order": {"agree": 3, "disagree": 0}}, "PBE0-D3(BJ) against ωB97M-V": {"on_each_member's_sign": {"agree": 3, "disagree": 0}, "on_each_pair's_order": {"agree": 3, "disagree": 0}, "mean_difference": -0.01, "mean_absolute_difference_as_percent_of_the_mean_size": 8.3, "mean_absolute_difference_in_changes_between_members_as_percent_of_their_mean_size": 20.6}, "r²SCAN-D4 against ωB97M-V": {"on_each_member's_sign": {"agree": 3, "disagree": 0}, "on_each_pair's_order": {"agree": 3, "disagree": 0}, "mean_difference": 0.09, "mean_absolute_difference_as_percent_of_the_mean_size": 9.6, "mean_absolute_difference_in_changes_between_members_as_percent_of_their_mean_size": 27.3}, "B2GP-PLYP-D3(BJ) against ωB97M-V": {"on_each_member's_sign": {"agree": 3, "disagree": 0}, "on_each_pair's_order": {"agree": 3, "disagree": 0}, "mean_difference": -0.02, "mean_absolute_difference_as_percent_of_the_mean_size": 5.6, "mean_absolute_difference_in_changes_between_members_as_percent_of_their_mean_size": 13.9}, "CCSD(T) against ωB97M-V": {"on_each_member's_sign": {"agree": 3, "disagree": 0}, "on_each_pair's_order": {"agree": 3, "disagree": 0}, "mean_difference": 0.06, "mean_absolute_difference_as_percent_of_the_mean_size": 3.6, "mean_absolute_difference_in_changes_between_members_as_percent_of_their_mean_size": 9.7}}}, {"quantity": "the threshold at 0 K of dissociative ionisation, in eV", "methods_and_checks": ["A threshold is the least energy that an electron has to bring for the parts at rest, with no barrier or resonance calculated, and a negative one means that the step gives out energy. Single points in PySCF, in a triple-zeta basis with diffuse functions (quadruple zeta for CCSD(T)), on ωB97X-D3(BJ) structures, with a shared spin–orbit shift and, unless the value is vertical, zero-point energy. A member may never have been made. Each ion has the lowest form that any start reached. Other isomers weren't searched for, and may lie lower. The check that follows covers only the members that are marked as within it. On 16 measured thresholds of dissociative ionisation (of halomethanes, three hydrides and three carbonyls), ωB97M-V is off by a mean of 0.25 eV (2.1%), which passes the limit of 3% that was set beforehand, as do its trends."], "members": [{"member": "e⁻ + SiF2 → SiF⁺ + F + 2 e⁻", "ωB97M-V": 13.83, "PBE0-D3(BJ)": 13.92, "r²SCAN-D4": 14.08, "B2GP-PLYP-D3(BJ)": 13.88, "CCSD(T)": 13.98}, {"member": "e⁻ + SiF2Cl → SiFCl⁺ + F + 2 e⁻", "ωB97M-V": 14.51, "PBE0-D3(BJ)": 14.55, "r²SCAN-D4": 14.67, "B2GP-PLYP-D3(BJ)": 14.59, "CCSD(T)": 14.7}, {"member": "e⁻ + SiF2Cl2 → SiFCl2⁺ + F + 2 e⁻", "ωB97M-V": 14.82, "PBE0-D3(BJ)": 14.74, "r²SCAN-D4": 14.86, "B2GP-PLYP-D3(BJ)": 14.82, "CCSD(T)": 14.95}], "agreement": {"margin": 0.05, "all methods": {"on_each_member's_sign": {"agree": 3, "disagree": 0}, "on_each_pair's_order": {"agree": 3, "disagree": 0}}, "PBE0-D3(BJ) against ωB97M-V": {"on_each_member's_sign": {"agree": 3, "disagree": 0}, "on_each_pair's_order": {"agree": 3, "disagree": 0}, "mean_difference": 0.0167, "mean_absolute_difference_as_percent_of_the_mean_size": 0.5, "mean_absolute_difference_in_changes_between_members_as_percent_of_their_mean_size": 17.2}, "r²SCAN-D4 against ωB97M-V": {"on_each_member's_sign": {"agree": 3, "disagree": 0}, "on_each_pair's_order": {"agree": 3, "disagree": 0}, "mean_difference": 0.15, "mean_absolute_difference_as_percent_of_the_mean_size": 1.0, "mean_absolute_difference_in_changes_between_members_as_percent_of_their_mean_size": 21.2}, "B2GP-PLYP-D3(BJ) against ωB97M-V": {"on_each_member's_sign": {"agree": 3, "disagree": 0}, "on_each_pair's_order": {"agree": 3, "disagree": 0}, "mean_difference": 0.0433, "mean_absolute_difference_as_percent_of_the_mean_size": 0.3, "mean_absolute_difference_in_changes_between_members_as_percent_of_their_mean_size": 8.1}, "CCSD(T) against ωB97M-V": {"on_each_member's_sign": {"agree": 3, "disagree": 0}, "on_each_pair's_order": {"agree": 3, "disagree": 0}, "mean_difference": 0.157, "mean_absolute_difference_as_percent_of_the_mean_size": 1.1, "mean_absolute_difference_in_changes_between_members_as_percent_of_their_mean_size": 6.1}}}, {"quantity": "the threshold at 0 K of dissociative attachment, with the electron on what remains, in eV", "methods_and_checks": ["A threshold is the least energy that an electron has to bring for the parts at rest, with no barrier or resonance calculated, and a negative one means that the step gives out energy. Single points in PySCF, in a triple-zeta basis with diffuse functions (quadruple zeta for CCSD(T)), on ωB97X-D3(BJ) structures, with a shared spin–orbit shift and, unless the value is vertical, zero-point energy. A member may never have been made. Each ion has the lowest form that any start reached. Other isomers weren't searched for, and may lie lower. Thresholds of attachment aren't checked against measurements."], "members": [{"member": "e⁻ + SiF2 → SiF⁻ + F", "ωB97M-V": 5.92, "PBE0-D3(BJ)": 5.44, "r²SCAN-D4": 5.49, "B2GP-PLYP-D3(BJ)": 5.78, "CCSD(T)": 5.79}, {"member": "e⁻ + SiF2Cl → SiFCl⁻ + F", "ωB97M-V": 3.73, "PBE0-D3(BJ)": 3.69, "r²SCAN-D4": 3.91, "B2GP-PLYP-D3(BJ)": 3.85, "CCSD(T)": 3.85}, {"member": "e⁻ + SiF2Cl2 → SiFCl2⁻ + F", "ωB97M-V": 3.86, "PBE0-D3(BJ)": 3.8, "r²SCAN-D4": 4.02, "B2GP-PLYP-D3(BJ)": 3.97, "CCSD(T)": 4.04}], "agreement": {"margin": 0.05, "all methods": {"on_each_member's_sign": {"agree": 3, "disagree": 0}, "on_each_pair's_order": {"agree": 3, "disagree": 0}}, "PBE0-D3(BJ) against ωB97M-V": {"on_each_member's_sign": {"agree": 3, "disagree": 0}, "on_each_pair's_order": {"agree": 3, "disagree": 0}, "mean_difference": -0.193, "mean_absolute_difference_as_percent_of_the_mean_size": 4.3, "mean_absolute_difference_in_changes_between_members_as_percent_of_their_mean_size": 20.1}, "r²SCAN-D4 against ωB97M-V": {"on_each_member's_sign": {"agree": 3, "disagree": 0}, "on_each_pair's_order": {"agree": 3, "disagree": 0}, "mean_difference": -0.03, "mean_absolute_difference_as_percent_of_the_mean_size": 5.7, "mean_absolute_difference_in_changes_between_members_as_percent_of_their_mean_size": 27.9}, "B2GP-PLYP-D3(BJ) against ωB97M-V": {"on_each_member's_sign": {"agree": 3, "disagree": 0}, "on_each_pair's_order": {"agree": 3, "disagree": 0}, "mean_difference": 0.03, "mean_absolute_difference_as_percent_of_the_mean_size": 2.7, "mean_absolute_difference_in_changes_between_members_as_percent_of_their_mean_size": 11.9}, "CCSD(T) against ωB97M-V": {"on_each_member's_sign": {"agree": 3, "disagree": 0}, "on_each_pair's_order": {"agree": 3, "disagree": 0}, "mean_difference": 0.0567, "mean_absolute_difference_as_percent_of_the_mean_size": 3.2, "mean_absolute_difference_in_changes_between_members_as_percent_of_their_mean_size": 14.2}}}]}